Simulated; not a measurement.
{"formula": "HgIn4As4Se", "space_group": "R3m", "property": "point defect", "of": {"defect": "Sn on In's site", "site": ["In", "3a", 0, 0, 0.3978]}, "method": {"name": "HSE06 supercell at one k-point, with the atoms held where r²SCAN+rVV10 left them after a search in PBEsol, and corrected for its size", "program": "VASP 6.6.1, with our DFT code for the band gap and the permittivities, and pydefect 0.10.1 for the correction", "known_error": "Twenty donors' levels were 0.13 eV from measured ones on average, but the eight deeper than 0.1 eV were 0.3 off and the worst 1.2; those tests had no host whose gap r²SCAN closes."}, "notes": ["A shallow level's depth isn't the hybrid's own, since the model takes its mass and permittivity from the study in r²SCAN."], "caution": "Some of these results are doubtful; see the notes after them.", "structure": {"cell": {"a": 4.304, "c": 52.931}, "sites": [["Hg", "3a", 0, 0, 0], ["In", "3a", 0, 0, 0.1972], ["In", "3a", 0, 0, 0.3978], ["In", "3a", 0, 0, 0.5965], ["In", "3a", 0, 0, 0.7975], ["As", "3a", 0, 0, 0.0483], ["As", "3a", 0, 0, 0.2471], ["As", "3a", 0, 0, 0.4477], ["As", "3a", 0, 0, 0.8474], ["Se", "3a", 0, 0, 0.6458]], "relaxed_in": "r²SCAN+rVV10", "starting_structure": "a calculated one, made by putting other elements into a structure from the Materials Project or the Crystallography Open Database and relaxing it with the learned potential PET-OMat"}, "values": {"host_band_gap_eV": 0.3, "stable_charges": [1, 0], "transition_levels": [{"charges": "+1/0", "above_valence_band_eV": 0.3, "below_conduction_band_eV": 0.0, "kind": "shallow donor"}]}, "ground_state": {"method": "r²SCAN+rVV10", "program": "our DFT code", "energy_above_hull_meV_per_atom": 10, "magnetic_order": "none"}, "notes_on_the_results": {"notes": ["Charges from +1 to −1 were calculated, in a supercell of 70 atoms whose images lie 11.4 Å apart. There, at one mean-value k-point, away from Γ, VASP relaxed 13 defect structures with PBEsol, and then, with r²SCAN+rVV10, the best at each charge that the defect held. A relaxation stops, often at its first step in the second functional, once it is predicted to gain under 4 meV more in the first or 8 meV in the second, and that gain is counted. One that runs out of steps may have up to 50 meV left. The size correction (after Kumagai and Oba) uses a static permittivity of 14.5 to 15.3 by axis, from our DFT code's perturbation theory with r²SCAN. That functional gives this crystal next to no gap, so the permittivity is a rough one, from a coarse k-mesh that avoids the points of high symmetry. Of three sites it is on the one that is lowest at a charge of +1, by 0.12 and 0.30 eV in PBEsol. Its other charges were started only there, and on another site its levels may differ. Of the four sites that In has, only three were calculated.", "VASP then ran HSE06 on two of the defect's structures and on the perfect cell, with the atoms held. Those are the states that were stable in r²SCAN or might become so, and the hybrid hasn't tested any other charge. The valence-band top is the perfect cell's highest level, moved by r²SCAN's step from its k-point to the true top, and the gap of 0.3 eV is HSE06's by our DFT code. Spin–orbit coupling is left out, and may narrow that gap by up to a few tenths of an eV.", "As the Fermi level rises through the gap, the defect's charge goes from +1 to 0. (+1/0) is shallow: no deeper state of its electron was found, and a hydrogen-like model with a calculated band mass of 0.049 free-electron masses binds it by under 0.01 eV. No negative state was found to be stable in the gap.", "Counting from the valence-band top, the study from r²SCAN+rVV10's energies, in the same gap, has (+1/0) shallow, under 0.01 eV from the conduction-band bottom by a hydrogen-like model.", "At a charge of +1, it has 4 As at 2.61 to 2.64 Å, where In had 4 As at 2.63 Å.", "At a charge of −1 the extra electrons spread widely from each of the search's usual starting structures that settled in PBEsol, whose conduction band lies too low. So four distorted starting structures were relaxed again at a k-point where that band lies 0.34 eV higher. The lowest structure that kept those electrons localised was relaxed in r²SCAN+rVV10 at the usual k-point, and kept them there too.", "With so narrow a gap in r²SCAN the bands are far from parabolic, so the band mass is rough, and so is a shallow level's depth. Only the nearest neighbours are listed, so longer bonds may be left out.", "In r²SCAN+rVV10 the crystal's bands meet or nearly do, so its step to the valence-band top is rough.", "The remaining notes are on the crystal's structure and ground state.", "The ground state's bands, in r²SCAN+rVV10, touch or overlap only slightly, and that functional can close a real gap."]}, "run_times": {"this_property": ["Our DFT code, r²SCAN single point, 2 runs (10 atoms): 14 s (49 k-points) and 35 s (361 k-points) on 4 vCPUs (AMD EPYC).", "Our DFT code, r²SCAN single point with band energies, 2 runs (10 atoms, 196 k-points): 16 s (bands at 88 k-points) and 42 s (bands at 280 k-points) on 16 vCPUs (AMD EPYC).", "Our DFT code, r²SCAN single point with band energies (10 atoms, 196 k-points, bands at 3 k-points): 23 s on 4 vCPUs (AMD EPYC).", "Our DFT code, HSE06 single point (10 atoms, 64 k-points): 71 s on 16 vCPUs (AMD EPYC).", "Our DFT code, HSE06 single point with band energies, 2 runs (10 atoms, 64 k-points, bands at 3 k-points): 86 s to 1.9 min each on 16 vCPUs (AMD EPYC).", "Our DFT code, r²SCAN single point with band energies (10 atoms, 100 k-points, bands at 4 k-points): 10 s on 4 vCPUs (AMD EPYC).", "Our DFT code, r²SCAN DFPT permittivity and Born charges with their ground state (10 atoms, 25 k-points): 10 min on 4 vCPUs (Intel Xeon Platinum 8488C).", "Our DFT code, r²SCAN DFPT Γ-point phonons with their ground state (10 atoms, 25 k-points): 34 min on 4 vCPUs (AMD EPYC).", "pydefect, finite-size charge corrections, 14 runs: 2 to 3 s each on 4 vCPUs, summing to 37 s.", "Its runs, timed or not, include those on the perfect crystal, and the semilocal search for the defect's structures."]}}